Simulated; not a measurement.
{"formula": "ZnFe2V3O11", "space_group": "P-1", "property": "effective masses", "method": {"name": "r²SCAN+U without spin–orbit coupling or phonons, as the bare bands' conductivity masses, averaged over each edge's carriers at 300 K", "program": "The DFT code and BoltzTraP2 26.3.1"}, "notes": ["A carrier's mass is the harmonic mean over directions.", "The distance to the next band is the least at one k-point, among the states within 0.1 eV of the edge.", "The moments are held in their order, which a real crystal may have lost at 300 K. Another order, even of nearly the same energy, can halve or double a heavy mass.", "Values are capped at 50 mₑ. A heavier mass is only rough, and the interpolation's noise can make it far too light.", "These masses can depend strongly on the U, and with the same U two codes differed by a quarter in one of our tests. Real carriers in such a crystal may hop as small polarons, which are left out.", "Coordinates of k are in the reciprocal axes of the conventional cell.", "The remaining notes are on the crystal's structure and ground state.", "In our tests on oxides, the gap in r²SCAN with a U missed measured ones by 0.5 eV on average, and was about as often too wide as too narrow.", "r²SCAN+U can choose the wrong magnetic order, or give one to a crystal that really has none."], "caution": "Some of these results are doubtful; see the notes after them.", "structure": {"cell": {"a": 6.421, "b": 6.813, "c": 10.145, "alpha": 96.71, "beta": 103.4, "gamma": 101.2}, "sites": [["Zn", "2i", 0.198, 0.1742, 0.0104], ["Fe", "2i", 0.2608, 0.5086, 0.2735], ["Fe", "2i", 0.3249, 0.1212, 0.661], ["V", "2i", 0.1745, 0.9931, 0.3009], ["V", "2i", 0.1902, 0.5741, 0.6254], ["V", "2i", 0.2409, 0.6748, 0.9684], ["O", "2i", 0.1079, 0.1206, 0.7647], ["O", "2i", 0.1106, 0.5686, 0.7952], ["O", "2i", 0.1235, 0.8668, 0.0219], ["O", "2i", 0.1263, 0.5151, 0.4351], ["O", "2i", 0.2066, 0.0783, 0.4687], ["O", "2i", 0.2268, 0.4863, 0.0671], ["O", "2i", 0.2384, 0.1992, 0.2305], ["O", "2i", 0.3049, 0.8192, 0.652], ["O", "2i", 0.3571, 0.8306, 0.2925], ["O", "2i", 0.3838, 0.4302, 0.664], ["O", "2i", 0.4989, 0.2167, 0.0111]], "relaxed_in": "r²SCAN+U (U = 2.5 eV on Fe and 1 eV on V)", "starting_structure": "a calculated one from the Materials Project"}, "values": {"electron_mass_mₑ": 34, "electron_masses_by_direction_mₑ": {"at 3° from a": 19, "at 13° from the normal to the ac plane": 41, "at 3° from the normal to the ab plane": "over 50"}, "electron_density_of_states_mass_mₑ": 17, "effective_density_of_conduction_states_at_300_K_per_cm3": 1.8e+21, "conduction_bottom_at": "zone-boundary point k = (0, 0.5, 0)", "distance_to_the_next_conduction_band_of_its_spin_eV": 0.1, "hole_mass_mₑ": 21, "hole_masses_by_direction_mₑ": {"along [110]": 7.7, "at 2° from [1−10]": "over 50", "normal to the ab plane": "over 50"}, "hole_density_of_states_mass_mₑ": 13, "effective_density_of_valence_states_at_300_K_per_cm3": 1.2e+21, "valence_top_at": "zone-boundary point k = (0, 0.5, −0.5)", "distance_to_the_next_valence_band_of_its_spin_eV": 1.17}, "ground_state": {"method": "r²SCAN+U", "program": "dft", "energy_above_hull_meV_per_atom": 18, "magnetic_order": "antiferromagnetic"}, "notes_on_the_results": {"notes": ["Electrons, whose edge lies at the zone-boundary point k = (0, 0.5, 0): 18.9 mₑ at 3° from a, 41.3 at 13° from the normal to the ac plane and 100 at 3° from the normal to the ab plane, with a harmonic mean of 34.5. Their density-of-states mass, with all bands and valleys, is 17.1 mₑ. At the edge's own wavevector, the next band of its spin lies 0.25 eV higher. Among the states within 0.1 eV of the edge, that vertical distance falls to about 0.10 eV.", "The valence band comes within 0.02 eV of its top at the zone-boundary point k = (0, 0.5, 0) too.", "Holes, whose edge lies at the zone-boundary point k = (0, 0.5, −0.5): 7.65 mₑ along [110], 72 at 2° from [1−10] and 6500 normal to the ab plane, with a harmonic mean of 20.7. Their band comes within 0.02 eV of that edge at the zone-boundary point k = (0, 0.5, 0), where the gap counts as direct. Their density-of-states mass, with all bands and valleys, is 13.1 mₑ. At the edge's own wavevector, the next band of its spin lies 1.24 eV lower. Among the states within 0.1 eV of the edge, that vertical distance falls to about 1.17 eV."], "on_the_method": {"known_error": "We have no test on magnets or on bands as narrow as its electrons' and holes', whose masses depend strongly on the functional and the U, and whose real carriers often hop as small polarons."}}, "run_times": {"this_property": ["r²SCAN+U single point with band energies, 5 runs (34 atoms, 112 k-points, spin-polarised): from 1.8 min (bands at 1 k-point) to 6.5 min (bands at 320 k-points) on 16 vCPUs (AMD EPYC), summing to 20 min.", "BoltzTraP2, band interpolation and Boltzmann transport (34 atoms, 10 bands, 201 irreducible k-points): 5 s on 4 vCPUs (AMD EPYC).", "Together these used 5.2 vCPU-hours."]}}